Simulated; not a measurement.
{"material": "amorphous SiO₂/largely crystalline HfO₂ with an oxide layer of 50% Sn and 50% Te", "family": "dipole layers between amorphous silica and largely crystalline hafnia", "design": {"dopant": "Sn", "codopant": "Te", "share": 50}, "added_cations_1e14_per_cm2": {"Sn": 3.63, "Te": 3.63}, "method": "Learned potentials made this structure. NEP89 quenched the two films, and PET-MAD relaxed them, and then, with every mass set to 25 u, melted the middle of the stack at 5000 K, held it at 3200 K for 4.5 ps, cooled it to 1400 K in 9 ps and then to 100 K, and relaxed it. r²SCAN at 500 eV (PAW, Γ point, dipole correction) then relaxed it for up to 12 steps, towards 0.12 eV/Å. Atoms tagged 0 stayed where the potentials put them, and those tagged 2 moved as one body. The undoped stacks' and crystalline oxides' values were calculated beforehand in the DFT code, with the same PAW files. A threshold shift is the vacuum step of a blank, which is the same stack with a layer of HfO₂, less this stack's.", "check_against_measurements": "This method missed its check: for six elements, differences between mean shifts were 0.32 V off, where 0.25 was allowed and predicting no change gives 0.44. That supports a large change's direction, and not its size. The other quantities are unchecked. No measured shift was compared for Sn. No measured shift was compared for Te.", "limits": "There is no silicon channel, gate metal or fixed charge, and the layer was put at the interface by hand. The potentials have no explicit long-range electrostatics. PET-MAD's energies favour large dipoles more than r²SCAN's do, so it probably exaggerates differences between layers. The slab's free faces can set its gap. The melt's height is fixed by an assumed volume for each oxide, which the added thickness mostly repeats.", "note": "This is one small glass. Its step scatters from glass to glass by 0.6 to 1.2 V, depending on the layer, so only the mean of many is a prediction. A state's shares are as the DFT code divides it among the atoms, and another division would give other shares.", "zero_of_the_shifts": "The blank only adds HfO₂ to HfO₂, which should shift nothing, yet its vacuum step lies 0.26 ± 0.05 V from that of the stack with no layer, for an unknown cause. So the zero of these shifts is unsure by about that much, and those from the blank were mostly more negative than the measured ones.", "threshold_shift_of_all_cells_V": {"mean": -0.39, "standard_error": 0.078, "cells": 126, "mean_from_the_stack_with_no_layer": -0.134}, "r2SCAN": {"vacuum_step_hafnia_less_silica_eV": -0.881, "slab_gap_eV": 3.265, "highest_filled_state_shares": {"Si": 0.0, "O": 0.96, "Hf": 0.03, "Te": 0.0, "Sn": 0.01}, "lowest_empty_state_shares": {"Si": 0.03, "O": 0.45, "Hf": 0.01, "Te": 0.39, "Sn": 0.12}, "threshold_shift_V": -0.386, "largest_force_left_eV_per_angstrom": 0.912, "dopants": {"Sn": {"effective_coordination_number": 5.19, "oxygen_bond_angstrom": 2.049, "share_of_its_oxygens_on_Si": 0.4, "share_of_its_oxygens_on_Hf": 0.45}, "Te": {"effective_coordination_number": 3.16, "oxygen_bond_angstrom": 1.907, "share_of_its_oxygens_on_Si": 0.54, "share_of_its_oxygens_on_Hf": 0.15}}, "Si_O_Si_bridges": 39, "oxygens_on_one_Si": 18, "O_O_bonds": 0}, "structure_from_the_learned_potentials": {"cell_angstrom": [10.5, 10.5, 30.0], "elements": "Si O Si O O O O O O Si O O Si O O O Si O O O Si O O O Si O O O O O Si O Si Si Si Si Si Si O O O O O Si Si O O O Si O O Si O Si Si O O Si O Si O O O O Si O O O O O Si O O O O Hf O O O O Hf O O Hf O Hf Hf O O O O O Hf O Hf O Hf O Hf Hf Hf O Hf O Hf O Hf O Hf O O Hf O O Hf O Hf O O O O O O Hf Hf Hf Hf O O O O Hf O O O O O O O O O Hf O O Te O O O O O Te O O Sn O Sn O O O Sn Te O O O Te O Sn O", "tags": "110101100111101110000000111110101111000111001001001010011001101110010001122221121222121211112112111212122211222112112211121112211222222211112212111111111111111111111111", "positions_angstrom": [[4.255, 5.455, 16.248], [4.871, 9.605, 17.154], [9.562, 9.841, 6.693], [0.09, 6.758, 11.258], [8.583, 8.67, 6.085], [9.795, 4.125, 11.109], [6.252, 6.9, 13.513], [3.155, 3.699, 8.248], [9.185, 4.072, 5.988], [3.572, 5.383, 11.74], [2.689, 0.446, 10.004], [7.812, 8.856, 12.672], [7.821, 7.539, 9.787], [2.905, 9.26, 7.98], [3.669, 8.546, 10.371], [6.038, 3.166, 10.388], [2.578, 9.403, 9.559], [1.441, 1.63, 7.684], [7.373, 2.01, 6.168], [2.531, 6.176, 7.698], [7.741, 3.559, 6.619], [5.068, 5.57, 7.978], [2.299, 7.861, 5.757], [6.284, 1.317, 8.439], [9.104, 9.576, 13.247], [1.566, 2.77, 10.027], [9.022, 8.566, 10.146], [4.879, 4.527, 12.201], [7.674, 3.275, 16.303], [8.574, 0.166, 7.71], [6.485, 8.053, 12.388], [7.752, 3.458, 8.275], [3.715, 8.444, 11.994], [7.059, 2.462, 9.372], [5.293, 2.976, 11.833], [5.358, 10.214, 15.754], [7.122, 0.737, 7.183], [2.515, 6.272, 6.08], [0.587, 4.054, 7.703], [2.577, 9.318, 12.693], [5.98, 1.267, 15.904], [3.438, 5.451, 10.133], [2.121, 0.061, 5.78], [1.067, 1.28, 6.115], [9.353, 5.674, 11.237], [4.037, 5.784, 5.603], [10.129, 0.573, 5.78], [1.119, 8.839, 9.956], [3.575, 5.255, 8.532], [0.416, 9.106, 7.205], [10.344, 9.294, 12.238], [7.108, 8.424, 6.784], [7.881, 10.118, 18.246], [5.492, 5.781, 6.417], [1.964, 9.177, 6.654], [6.594, 7.546, 10.845], [3.55, 6.862, 12.343], [1.657, 3.068, 8.42], [7.347, 8.009, 8.343], [2.456, 1.728, 10.934], [8.456, 6.04, 9.919], [6.373, 9.893, 6.624], [2.289, 4.537, 12.408], [3.92, 2.194, 11.449], [10.432, 8.358, 10.909], [0.985, 2.749, 5.406], [1.237, 5.369, 5.532], [8.198, 1.86, 10.419], [6.233, 7.219, 6.151], [6.572, 4.59, 6.091], [0.334, 4.105, 6.103], [5.169, 8.965, 12.463], [2.751, 1.897, 18.792], [2.302, 8.24, 22.774], [0.539, 3.307, 24.589], [4.051, 7.127, 23.061], [5.796, 5.72, 22.575], [0.677, 7.097, 20.895], [3.439, 5.27, 14.768], [7.555, 0.5, 24.526], [5.879, 0.529, 20.485], [4.047, 3.311, 24.587], [0.545, 0.498, 24.532], [4.044, 1.876, 23.062], [7.552, 7.517, 17.396], [0.551, 7.124, 23.067], [9.298, 6.174, 20.338], [7.542, 3.31, 24.585], [8.355, 5.905, 15.367], [4.165, 10.268, 14.699], [4.013, 6.693, 21.014], [9.047, 1.965, 18.885], [9.293, 4.459, 24.162], [3.94, 4.339, 20.116], [3.98, 8.267, 18.335], [2.289, 0.463, 22.577], [7.14, 8.323, 19.286], [3.668, 4.164, 17.056], [9.132, 0.296, 20.337], [2.292, 4.459, 24.162], [0.876, 8.365, 19.009], [5.794, 2.991, 22.767], [9.293, 3.287, 20.39], [4.043, 5.75, 24.528], [0.54, 1.873, 23.06], [4.057, 8.559, 24.589], [8.276, 9.134, 16.39], [9.323, 7.999, 19.444], [5.796, 4.46, 24.156], [7.55, 8.559, 24.587], [5.801, 8.243, 22.766], [2.208, 0.723, 20.248], [7.691, 1.756, 20.97], [9.294, 5.719, 22.581], [5.765, 5.526, 20.372], [5.588, 6.957, 18.987], [9.304, 9.712, 24.158], [9.304, 8.241, 22.774], [5.824, 1.692, 18.753], [10.279, 8.624, 17.079], [2.694, 9.336, 19.706], [0.555, 8.556, 24.594], [7.559, 9.708, 20.808], [2.315, 5.653, 20.469], [7.55, 1.688, 17.542], [7.546, 1.875, 23.056], [5.803, 9.709, 24.157], [7.398, 6.967, 20.863], [3.143, 2.442, 14.385], [5.798, 0.467, 22.575], [7.542, 5.752, 24.534], [7.55, 7.126, 23.061], [4.047, 0.5, 24.53], [2.292, 2.987, 22.777], [9.299, 0.466, 22.571], [2.287, 5.715, 22.579], [4.089, 1.371, 20.976], [0.317, 4.604, 20.385], [7.816, 4.513, 20.767], [0.399, 10.206, 19.644], [0.545, 5.748, 24.539], [2.302, 9.709, 24.163], [6.653, 9.362, 15.257], [9.293, 2.994, 22.769], [2.145, 4.006, 14.246], [9.488, 8.975, 14.699], [1.63, 1.441, 12.306], [5.355, 9.352, 19.642], [6.114, 2.285, 13.024], [3.931, 6.899, 16.795], [9.458, 2.325, 11.822], [8.709, 0.67, 13.225], [8.933, 5.246, 18.545], [7.485, 1.86, 14.535], [2.255, 6.81, 18.882], [4.344, 3.096, 18.577], [8.501, 0.766, 15.998], [8.557, 5.948, 12.619], [1.254, 0.01, 15.152], [7.45, 5.32, 17.184], [7.256, 5.344, 13.957], [6.124, 4.388, 18.588], [0.311, 1.798, 20.966], [2.164, 8.936, 17.319], [1.138, 8.698, 15.718], [8.673, 3.15, 13.365], [2.634, 0.498, 13.786], [5.84, 5.326, 15.873]]}, "structure_after_r2SCAN": {"cell_angstrom": [10.5, 10.5, 30.0], "elements": "Si O Si O O O O O O Si O O Si O O O Si O O O Si O O O Si O O O O O Si O Si Si Si Si Si Si O O O O O Si Si O O O Si O O Si O Si Si O O Si O Si O O O O Si O O O O O Si O O O O Hf O O O O Hf O O Hf O Hf Hf O O O O O Hf O Hf O Hf O Hf Hf Hf O Hf O Hf O Hf O Hf O O Hf O O Hf O Hf O O O O O O Hf Hf Hf Hf O O O O Hf O O O O O O O O O Hf O O Te O O O O O Te O O Sn O Sn O O O Sn Te O O O Te O Sn O", "tags": "110101100111101110000000111110101111000111001001001010011001101110010001122221121222121211112112111212122211222112112211121112211222222211112212111111111111111111111111", "positions_angstrom": [[4.323, 6.014, 16.221], [5.116, 9.953, 17.098], [9.562, 9.841, 6.693], [0.063, 6.736, 11.283], [8.583, 8.67, 6.085], [9.82, 4.146, 11.015], [6.249, 6.943, 13.472], [3.155, 3.699, 8.248], [9.185, 4.072, 5.988], [3.61, 5.557, 11.725], [2.506, 0.494, 9.978], [8.019, 8.681, 12.714], [7.881, 7.571, 9.77], [2.905, 9.26, 7.98], [3.858, 8.828, 10.366], [5.983, 3.248, 10.293], [2.63, 9.449, 9.558], [1.441, 1.63, 7.684], [7.373, 2.01, 6.168], [2.531, 6.176, 7.698], [7.741, 3.559, 6.619], [5.068, 5.57, 7.978], [2.299, 7.861, 5.757], [6.284, 1.317, 8.439], [9.24, 9.597, 13.113], [1.513, 2.843, 10.015], [9.143, 8.56, 10.034], [4.879, 4.61, 12.148], [7.722, 3.95, 16.556], [8.574, 0.166, 7.71], [6.599, 8.092, 12.388], [7.752, 3.458, 8.275], [3.885, 8.675, 11.987], [7.023, 2.485, 9.353], [5.23, 3.062, 11.725], [5.491, 10.633, 15.707], [7.122, 0.737, 7.183], [2.515, 6.272, 6.08], [0.587, 4.054, 7.703], [2.794, 9.596, 12.708], [6.062, 1.706, 15.778], [3.429, 5.522, 10.117], [2.121, 0.061, 5.78], [1.067, 1.28, 6.115], [9.321, 5.664, 11.242], [4.037, 5.784, 5.603], [10.129, 0.573, 5.78], [1.285, 8.666, 9.949], [3.575, 5.255, 8.532], [0.416, 9.106, 7.205], [10.467, 9.314, 12.108], [7.108, 8.424, 6.784], [7.9, 10.614, 17.915], [5.492, 5.781, 6.417], [1.964, 9.177, 6.654], [6.672, 7.658, 10.835], [3.67, 7.073, 12.233], [1.657, 3.068, 8.42], [7.347, 8.009, 8.343], [2.392, 1.79, 10.906], [8.445, 6.055, 9.916], [6.373, 9.893, 6.624], [2.325, 4.826, 12.489], [3.868, 2.266, 11.341], [10.521, 8.303, 10.844], [0.985, 2.749, 5.406], [1.237, 5.369, 5.532], [8.145, 1.886, 10.386], [6.233, 7.219, 6.151], [6.572, 4.59, 6.091], [0.334, 4.105, 6.103], [5.363, 9.104, 12.487], [2.824, 2.575, 18.718], [2.362, 9.092, 22.709], [0.599, 4.158, 24.524], [4.111, 7.978, 22.996], [5.856, 6.571, 22.51], [0.724, 7.898, 20.846], [3.629, 5.658, 14.704], [7.615, 1.351, 24.461], [5.958, 1.295, 20.398], [4.107, 4.162, 24.522], [0.605, 1.349, 24.467], [4.105, 2.727, 22.997], [7.679, 8.006, 17.323], [0.611, 7.975, 23.002], [9.354, 6.959, 20.37], [7.603, 4.161, 24.52], [8.438, 6.282, 15.333], [4.256, 10.603, 14.714], [4.057, 7.492, 20.91], [9.068, 2.541, 18.771], [9.353, 5.311, 24.097], [3.94, 5.079, 20.093], [4.028, 8.861, 18.378], [2.349, 1.315, 22.512], [7.186, 9.079, 19.149], [3.748, 4.713, 17.025], [9.273, 1.136, 20.352], [2.353, 5.31, 24.097], [0.929, 9.089, 18.977], [5.855, 3.842, 22.702], [9.272, 4.123, 20.103], [4.103, 6.602, 24.463], [0.601, 2.724, 22.995], [4.117, 9.41, 24.524], [8.428, 9.525, 16.26], [9.374, 8.663, 19.321], [5.856, 5.312, 24.091], [7.61, 9.411, 24.522], [5.861, 9.095, 22.7], [2.267, 1.462, 20.208], [7.769, 2.596, 20.895], [9.354, 6.571, 22.516], [5.794, 6.305, 20.364], [5.682, 7.663, 18.893], [9.364, 10.563, 24.093], [9.364, 9.092, 22.708], [5.933, 2.35, 18.621], [10.412, 9.188, 17.003], [2.761, 10.066, 19.663], [0.616, 9.408, 24.529], [7.683, 10.546, 20.544], [2.333, 6.361, 20.442], [7.649, 2.202, 17.319], [7.606, 2.727, 22.991], [5.864, 10.56, 24.092], [7.444, 7.787, 20.788], [3.201, 2.819, 14.329], [5.858, 1.318, 22.51], [7.602, 6.603, 24.469], [7.611, 7.978, 22.996], [4.108, 1.351, 24.465], [2.352, 3.839, 22.712], [9.359, 1.318, 22.506], [2.347, 6.566, 22.514], [4.168, 2.19, 20.88], [0.376, 5.378, 20.396], [7.861, 5.323, 20.782], [0.457, 10.914, 19.626], [0.605, 6.6, 24.474], [2.362, 10.56, 24.097], [6.833, 9.93, 15.037], [9.353, 3.845, 22.704], [2.269, 4.419, 14.361], [9.68, 9.245, 14.615], [1.619, 1.612, 12.313], [5.412, 10.087, 19.622], [6.009, 2.245, 12.855], [3.893, 7.441, 16.755], [9.509, 2.348, 11.662], [8.688, 0.614, 12.924], [9.057, 5.71, 18.603], [7.462, 1.728, 14.172], [2.278, 7.515, 18.848], [4.431, 3.768, 18.613], [8.649, 1.34, 15.738], [8.488, 5.868, 12.601], [1.349, 0.404, 15.047], [7.521, 5.9, 17.264], [7.292, 5.495, 14.11], [6.114, 5.11, 18.675], [0.393, 2.614, 20.868], [2.277, 9.606, 17.286], [1.332, 9.153, 15.713], [8.573, 3.114, 13.121], [2.807, 0.847, 13.735], [5.927, 5.904, 15.92]]}, "run_times": ["melt and quench of 2 cells with the learned potential PET-MAD, 64 runs (168 atoms): 2,907 to 5,144 s each on 4 vCPUs (AMD EPYC).", "r²SCAN relaxation, 128 runs (168 atoms): 144 to 926 s each on 16 vCPUs (AMD EPYC, Intel Xeon).", "HSE06 single point, 4 runs (168 atoms): 432 to 620 s each on 16 vCPUs (AMD EPYC)."]}